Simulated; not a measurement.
{"formula": "Sr4Ca5La", "space_group": "P4/mmm", "property": "Bader charges", "method": {"name": "r²SCAN, with Bader's analysis of the density", "program": "our DFT code", "known_error": "In our tests on over 100 crystals, our DFT code's and VASP's mean charges of an element differed by 0.01 e in the median, and by about 0.3 e at most, in perchlorates, where our DFT code's match a calculation with all the electrons."}, "notes": ["Sites are numbered by element in the order of the structure's list, and are given only where an element's atoms differ by 0.05 e or more.", "A Bader charge is not an oxidation state: in a salt it's usually smaller, and in an alloy it also counts how the atoms share the space.", "Our own script averages the atoms' charges, and gives any maximum of the density on a bond between two like atoms of a non-metal or metalloid to those atoms.", "Electrons between the atoms, as in an electride, count as an atom's unless the density has a maximum there.", "The remaining notes are on the crystal's structure and ground state.", "r²SCAN can give a metal moments that are too large, or that the real one lacks, and can choose the wrong order."], "values": {"mean_charges_e": {"Sr": 0.77, "Ca": -0.34, "La": -1.41}, "charges_of_unlike_sites_e": {"Ca1": -0.8, "Ca2": -0.85, "Ca3": 0.41}, "mean_basin_volumes_Å3": {"Sr": 35.7, "Ca": 52.9, "La": 71.8}}, "structure": {"cell": {"a": 4.125, "c": 28.146}, "sites": [["Sr", "2g", 0, 0, 0.1039], ["Sr", "2g", 0, 0, 0.311], ["Ca", "1c", 0.5, 0.5, 0], ["Ca", "2h", 0.5, 0.5, 0.2078], ["Ca", "2h", 0.5, 0.5, 0.4124], ["La", "1b", 0, 0, 0.5]], "relaxed_in": "r²SCAN", "starting_structure": "a calculated one from the Alexandria database"}, "ground_state": {"method": "r²SCAN", "program": "our DFT code", "energy_above_hull_meV_per_atom": 43, "magnetic_order": "ferromagnetic"}, "run_times": {"this_property": ["Our DFT code, r²SCAN single point with Bader charges (10 atoms, 576 k-points, spin-polarised): 1.7 min on 16 vCPUs (AMD EPYC)."]}}